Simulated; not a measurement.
{"formula": "Y3Mg2C", "space_group": "Cmmm", "property": "optical response and colour of a metal", "method": {"name": "r²SCAN", "program": "dft", "known_error": "In our tests on 21 metals, its reflectance near 633 nm missed the measured one by 4 percentage points in the median, but by 19 to 28 in copper, TiN and AuAl₂, and in an earlier test by 38 in VN."}, "notes": ["The spectrum is that of independent particles, without local fields or spin–orbit coupling. The free electrons' damping isn't calculated, but taken as 0.1 eV. The transitions between bands are smeared by 0.1 eV, and their lifetimes, which would smooth peaks and dips, are left out.", "A reflectance is a flat surface's at normal incidence, and the colour is that of its mirror reflection in daylight. They and ε are means over polarisations. The film is free-standing and has that mean ε, and the sunlight is AM1.5G. The sphere is far smaller than the wavelength, and a value for a range is a mean over photon energy. The dip is the lowest clear local minimum from 390 to 750 nm, and its place is only rough.", "These are the figures of the magnetic order that is given, and can change much with that order. The plasma energy and colour can be far off if the moments are false.", "The lowest plasmon is taken as the first energy at which ε₁ rises through zero with an ε₂ under 2, or under 5 if that zero is sharp. The strongest peak of energy loss can lie far higher. Over 8 eV ε₁ often grazes zero, so the plasmon can be many eV wide, and another zero could have counted. Its energy hasn't been tested against measurement.", "The remaining notes are on the crystal's structure and ground state.", "r²SCAN can give a metal moments that are too large, or that the real one lacks, and can choose the wrong order."], "values": {"unscreened_plasma_energy_of_free_electrons_eV": 2.33, "least_unscreened_plasma_energy_over_polarisations_eV": 1.48, "polarisation_of_plasmon_and_onset": "along c", "lowest_plasmon_eV": 12.64, "interband_onset_eV": null, "reflectance_percent": {"450 nm": 40, "550 nm": 49, "633 nm": 54, "650 nm": 55}, "permittivity_at_633_nm": {"ε1": -4.0, "ε2": 14}, "dip_in_reflectance": {"wavelength_nm": 450, "reflectance_percent": 40}, "interband_ε2": {"0.5 eV": 44, "0.75 eV": 30, "1 eV": 27, "1.25 eV": 25, "1.5 eV": 22, "2 eV": 14, "3 eV": 9.5, "5 eV": 4.2}, "plasmonic_quality_−ε1/ε2_at_633_nm": 0.28, "colour_CIELAB": {"L*": 76, "a*": 2, "b*": 9, "C*": 10}, "sunlight_absorbed_by_an_opaque_piece_percent": 46, "daylight_through_a_10_nm_film_percent": 38, "width_of_hyperbolic_range_eV": 0.0, "absorption_of_a_small_sphere_in_water_um2_per_um3": {"400 to 700 nm": 24, "700 to 1350 nm": 6.3}, "mean_interband_ε2_from_800_to_2500_nm": 28}, "structure": {"cell": {"a": 5.099, "b": 16.498, "c": 3.549}, "sites": [["Y", "2a", 0, 0, 0], ["Y", "4j", 0, 0.3965, 0.5], ["Mg", "4i", 0, 0.2024, 0], ["C", "2b", 0.5, 0, 0]], "relaxed_in": "r²SCAN", "starting_structure": "a calculated one from the Alexandria database"}, "ground_state": {"method": "r²SCAN", "program": "dft", "energy_above_hull_meV_per_atom": 45, "magnetic_order": "ferromagnetic"}, "notes_on_the_results": {"notes": ["The free electrons' plasma energy is 2.33 eV (2.2 along a, 1.5 along b and 3.1 along c). The plasmon is given for light polarised along c, where the crystal conducts best. That polarisation's ε₁ first rises through zero at 5.65 eV, but with an ε₂ of 3.6 that is too damped to count as a plasmon. With such a loss a zero counts only if its width is under a fifth of its energy, and this one's width is more than that energy. The lowest zero that is sharp, or has little loss, is the plasmon at 12.64 eV.", "For light polarised along c, the ε₂ of the transitions between bands is already over 1 at 0.3 eV, the lowest energy that is looked at, so no onset is given. A clear window, in which it stays under 1 just above the plasmon, is looked for only where the plasmon lies under 5 eV.", "At 633 nm, depending on the polarisation, it reflects 55% along a, 58% along b and 50% along c, a contrast of 8 points.", "The absorption of a small sphere of it in water has no strong, clear peak between 0.5 and 5 eV, but rises to 90 μm² per μm³ by 5 eV. The sphere's plasmon needs ε₁ near −3.5 and a small ε₂.", "From 0.3 eV, the lowest energy that is looked at, to 1.44 eV, ε₁ is negative for one polarisation and positive for another, and that is the widest of several such stretches. But to count as hyperbolic it has to be larger in size than ε₂ in both, and no such range is 0.05 eV wide. Within that stretch it comes nearest at 0.72 eV, where ε is 16 + 23i along a, 17 + 28i along b and −30 + 43i along c."]}, "run_times": {"this_property": ["r²SCAN single point with independent-particle optics (6 atoms, 560 k-points, 140-point k-mesh for the optics, 88 bands, k·p interpolation between the k-points, spin-polarised): 85 s on 4 vCPUs (AMD EPYC)."]}}